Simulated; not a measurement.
{"series": "V in place of Au at the dislocations of Au", "what_changes": "the dislocation", "about": "These values are gathered from the members' own records, and the series may have further members that aren't given here. A pair of members is compared in the methods that have both. The methods disagree on it if two put it in opposite orders, each by more than any stated margin, and it's otherwise too close to tell if one is within that margin. Signs are counted likewise. A percentage is null where the mean size is within the margin. Agreement between methods doesn't show that they're right.", "quantities": [{"quantity": "the binding energy at the best place found, in eV (positive for attraction)", "methods_and_checks": ["Plane-wave PAW DFT, on periodic arrays of dislocations 1 to 4 nm apart. PBEsol relaxed the structures, or RPBE those of Fe, Co and Ni, and the other methods are single points. This kind of calculation narrowly missed its check against measurements. r²SCAN gave 9 of 13 bindings within a factor of 1.5 (median error 18%), while H in Al, N in Fe, O in Ta and Ag in Al were 36 to 70% too weak. Differences between like cases had 13 of 16 signs right, but a median error of 53%, where 50% was allowed. That covers only the hosts Al, Fe, Ni, Cu, Ag, Ta and W."], "members": [{"member": "1/2⟨110⟩ 60° dislocation", "note": "Its record lists doubts.", "PBEsol": 0.01, "r²SCAN": 0.0, "RPBE": -0.01}, {"member": "1/2⟨110⟩ edge dislocation", "note": "Its record lists doubts.", "PBEsol": -0.01, "r²SCAN": 0.0, "RPBE": -0.01}], "agreement": {"margin": 0.03, "all methods": {"on_each_member's_sign": {"agree": 0, "disagree": 0, "too_close_to_tell": 2}, "on_each_pair's_order": {"agree": 0, "disagree": 0, "too_close_to_tell": 1}}, "r²SCAN against PBEsol": {"on_each_member's_sign": {"agree": 0, "disagree": 0, "too_close_to_tell": 2}, "on_each_pair's_order": {"agree": 0, "disagree": 0, "too_close_to_tell": 1}, "mean_difference": 0.0, "mean_absolute_difference_as_percent_of_the_mean_size": null, "mean_absolute_difference_in_changes_between_members_as_percent_of_their_mean_size": null}, "RPBE against PBEsol": {"on_each_member's_sign": {"agree": 0, "disagree": 0, "too_close_to_tell": 2}, "on_each_pair's_order": {"agree": 0, "disagree": 0, "too_close_to_tell": 1}, "mean_difference": -0.01, "mean_absolute_difference_as_percent_of_the_mean_size": null, "mean_absolute_difference_in_changes_between_members_as_percent_of_their_mean_size": null}}}]}